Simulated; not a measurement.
{"formula": "LiPaAsN", "space_group": "P4/nmm", "property": "spin–orbit splittings at the band edges", "method": {"name": "r²SCAN with spin–orbit coupling", "program": "dft", "known_error": "In our tests on 11 semiconductors with no atom heavier than tellurium, r²SCAN's split-off energies were typically 5% under the measured ones (in Carrier and Wei, arXiv:cond-mat/0403409), while its gaps are usually too narrow, and its spin splittings have had only one test against measurement (Sakano et al., arXiv:1205.3005)."}, "notes": ["The bands, and so the gap, were made self-consistent with spin–orbit coupling, with no atom moved.", "The crystal has an inversion, which with time reversal keeps every level twofold, so no band's spins are split.", "The remaining notes are on the crystal's structure and ground state.", "Few compounds of Pa have been made, so a missing competing phase is likelier than usual.", "The ground state's two gaps alone don't show whether spin–orbit coupling has inverted the bands."], "caution": "Some of these results are doubtful; see the notes after them.", "values": {"r²SCAN_gap_without_the_coupling_eV": 0.26, "r²SCAN_gap_with_the_coupling_eV": 0.17, "valence_top_at": "Γ", "conduction_bottom_at": "Z", "valence_spin_splitting_meV": 0, "valence_spin_splitting_coefficient_α_eV_Å": 0, "conduction_spin_splitting_meV": 0, "conduction_spin_splitting_coefficient_α_eV_Å": 0}, "structure": {"origin_choice": 2, "cell": {"a": 3.872, "c": 8.85}, "sites": [["Li", "2a", 0.75, 0.25, 0], ["Pa", "2c", 0.25, 0.25, 0.3634], ["As", "2c", 0.25, 0.25, 0.8082], ["N", "2b", 0.75, 0.25, 0.5]], "relaxed_in": "r²SCAN", "starting_structure": "a calculated one from the Alexandria database"}, "ground_state": {"method": "r²SCAN", "program": "dft", "energy_above_hull_meV_per_atom": 0, "magnetic_order": "none"}, "notes_on_the_results": {"notes": ["In so narrow a gap the coupling may have inverted the bands, which this calculation doesn't check.", "Without the coupling, neither edge is a threefold level that lies clear of the other bands, so no split-off energy is given.", "The remaining notes are on the crystal's structure and ground state.", "In r²SCAN, a gap as narrow as this crystal's is often half the real one, or less."]}, "run_times": {"this_property": ["r²SCAN+SOC single point with band energies (8 atoms, 100 k-points, with a search for the band edges over many further k-points): 5 s on 16 vCPUs (AMD EPYC)."]}}